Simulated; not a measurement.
{"formula": "Nb8In", "space_group": "I4/mmm", "property": "relaxed structure and formation energy", "method": {"name": "r²SCAN", "program": "dft", "known_error": "On alloys and other crystals with few anions or none in our tests, it missed measured formation enthalpies by 0.05 eV per atom and volumes by 1.5% on average. Its competing phases and elements may have used one too. Put on one zero, their energies agreed within 0.13 meV per atom in nine of ten, but about one magnetic run in fifty ended in another state."}, "notes": ["A learned potential took the relaxation's first steps, and DFT finished it. No distortion of lower symmetry was looked for, except any that an order of spins or orbitals brings, so the crystal may be unstable against one.", "The hull is built from a list of measured and predicted phases of these elements, in the same method. Most of those were relaxed by a learned potential and then loosely by DFT, which in a few left the potential's cell as it was.", "In our tests the cohesive energies of 22 transition metals missed by 0.4 eV per atom on average, and a compound carries its elements' errors in proportion.", "The states at the Fermi level are averaged over about 0.1 eV.", "A label such as Nb1 counts that element's sites, in the structure's order.", "The formation energy is relative to bcc Nb and tetragonal In.", "Our list of phases has no other structure of this formula, so none was compared."], "values": {"formation_energy_eV_per_atom": -0.01, "energy_above_hull_meV_per_atom": 27, "cohesive_energy_eV_per_atom": 5.99, "band_gap_eV": 0.0, "states_at_fermi_level_per_eV_per_atom": 0.98, "unenhanced_sommerfeld_coefficient_mJ_per_K2_per_mol_of_atoms": 2.32, "density_g_per_cm3": 8.58, "volume_Å3_per_atom": 18.45, "magnetic_order": "none", "dimensions_of_bonding": 3, "is_polar": false, "nearest_neighbours_Å": {"Nb–Nb": 2.79, "Nb–In": 2.93}, "neighbours": {"Nb1": "12 Nb (6 at 2.79 to 2.89 and 6 at 3.26 to 3.39 Å) and 2 In at 2.93 Å", "Nb2": "13 Nb (8 at 2.87 to 2.89 and 5 at 3.26 to 3.38 Å) and 1 In at 3.31 Å", "In": "12 Nb (8 at 2.93 and 4 at 3.31 Å) and 2 In at 3.38 Å"}, "lowest_mixture_of_other_formulas": [{"formula": "Nb", "share_of_atoms": 0.556}, {"formula": "Nb3In", "space_group": "P4/mmm", "share_of_atoms": 0.444, "formation_energy_eV_per_atom": -0.085, "structure_is_from": "Alexandria"}], "energy_above_that_mixture_meV_per_atom": 27}, "structure": {"cell": {"a": 9.907, "c": 3.383}, "sites": [["Nb", "8h", 0.329, 0.329, 0], ["Nb", "8i", 0.3344, 0, 0], ["In", "2a", 0, 0, 0]], "relaxed_in": "r²SCAN", "before_relaxation": {"source": "a calculated one from the Alexandria database", "space_group": "I4/mmm", "cell": {"a": 9.955, "c": 3.39}, "sites": [["Nb", "8h", 0.3289, 0.3289, 0], ["Nb", "8i", 0.3345, 0, 0], ["In", "2a", 0, 0, 0]]}}, "notes_on_the_results": {"notes": ["The relaxed crystal is itself among the listed phases, one from Alexandria.", "No lower state came from starting with parallel or opposed spins."]}, "run_times": {"relaxation_and_ground_state": ["The learned potential PET-MAD, first guess at the structure, which DFT may not use (9 atoms): 13 s on 4 vCPUs (AMD EPYC).", "r²SCAN single point, 11 runs: from 6 s (9 atoms, 192 k-points, light settings) to 28 s (9 atoms, 192 k-points, spin-polarised, light settings) on 4 vCPUs (AMD EPYC), summing to 2.7 min.", "r²SCAN single point (18 atoms, 96 k-points, spin-polarised, light settings): 7 s on 16 vCPUs (AMD EPYC).", "r²SCAN relaxation (9 atoms, 375 k-points, 6 steps): 12 s on 16 vCPUs (AMD EPYC).", "r²SCAN single point with band energies (9 atoms, 375 k-points, bands at 134 k-points): 5 s on 16 vCPUs (AMD EPYC).", "Together these used 18 vCPU-minutes."]}}